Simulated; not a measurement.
{"formula": "Sr2CuZn6Al", "space_group": "R-3m", "property": "optical response and colour of a metal", "method": {"name": "r²SCAN", "program": "dft", "known_error": "In our tests on 21 metals, its reflectance near 633 nm missed the measured one by 4 percentage points in the median, but by 19 to 28 in copper, TiN and AuAl₂, and in an earlier test by 38 in VN."}, "notes": ["The spectrum is that of independent particles, without local fields or spin–orbit coupling. The free electrons' damping isn't calculated, but taken as 0.1 eV. The transitions between bands are smeared by 0.1 eV, and their lifetimes, which would smooth peaks and dips, are left out.", "A reflectance is a flat surface's at normal incidence, and the colour is that of its mirror reflection in daylight. They and ε are means over polarisations. The film is free-standing and has that mean ε, and the sunlight is AM1.5G. The sphere is far smaller than the wavelength, and a value for a range is a mean over photon energy. The dip is the lowest clear local minimum from 390 to 750 nm, and its place is only rough.", "The lowest plasmon is taken as the first energy at which ε₁ rises through zero with an ε₂ under 2, or under 5 if that zero is sharp. The strongest peak of energy loss can lie far higher. Over 8 eV ε₁ often grazes zero, so the plasmon can be many eV wide, and another zero could have counted. Its energy hasn't been tested against measurement."], "structure": {"cell": {"a": 6.48, "c": 16.946}, "sites": [["Sr", "6c", 0, 0, 0.2017], ["Cu", "3a", 0, 0, 0], ["Zn", "18h", 0.1336, 0.8664, 0.6241], ["Al", "3b", 0, 0, 0.5]], "relaxed_in": "r²SCAN", "starting_structure": "a calculated one from the Alexandria database"}, "values": {"unscreened_plasma_energy_of_free_electrons_eV": 3.54, "least_unscreened_plasma_energy_over_polarisations_eV": 3.34, "polarisation_of_plasmon_and_onset": "none, as they are those of the mean ε", "lowest_plasmon_eV": 11.17, "interband_onset_eV": null, "reflectance_percent": {"450 nm": 62, "550 nm": 65, "633 nm": 64, "650 nm": 64}, "permittivity_at_633_nm": {"ε1": -8.9, "ε2": 24}, "dip_in_reflectance": {"wavelength_nm": 390, "reflectance_percent": 57}, "interband_ε2": {"0.5 eV": 87, "0.75 eV": 62, "1 eV": 39, "1.25 eV": 30, "1.5 eV": 29, "2 eV": 23, "3 eV": 10, "5 eV": 3.7}, "plasmonic_quality_−ε1/ε2_at_633_nm": 0.37, "colour_CIELAB": {"L*": 84, "a*": -1, "b*": 2, "C*": 2}, "sunlight_absorbed_by_an_opaque_piece_percent": 35, "daylight_through_a_10_nm_film_percent": 21, "width_of_hyperbolic_range_eV": 0.0, "absorption_of_a_small_sphere_in_water_um2_per_um3": {"400 to 700 nm": 17, "700 to 1350 nm": 4.6}, "mean_interband_ε2_from_800_to_2500_nm": 47}, "ground_state": {"method": "r²SCAN", "program": "dft", "energy_above_hull_meV_per_atom": 78, "magnetic_order": "none"}, "notes_on_the_results": {"notes": ["The free electrons' plasma energy is 3.54 eV (3.6 across c and 3.3 along c). With the transitions between bands, the lowest plasmon lies at 11.17 eV, where the mean ε₁ rises through zero and ε₂, with the free electrons' part, is 0.53.", "The mean ε₂ of the transitions between bands is already over 1 at 0.3 eV, the lowest energy that is looked at, so no onset is given. A clear window, in which it stays under 1 just above the plasmon, is looked for only where the plasmon lies under 5 eV.", "At 633 nm, depending on the polarisation, it reflects 63% across c and 67% along c, a contrast of 4 points.", "The absorption of a small sphere of it in water has no strong, clear peak between 0.5 and 5 eV, but rises to 144 μm² per μm³ by 5 eV. The sphere's plasmon needs ε₁ near −3.5 and a small ε₂.", "From 0.44 eV to 0.63 eV, ε₁ is negative for one polarisation and positive for another. But to count as hyperbolic it has to be larger in size than ε₂ in both, and no such range is 0.05 eV wide. Within that stretch it comes nearest at 0.49 eV, where ε is −22 + 103i across c and 3.0 + 88i along c."]}, "run_times": {"this_property": ["r²SCAN single point with independent-particle optics (10 atoms, 7×7×7 k-mesh, 127 bands, k·p interpolation between the k-points): 2.0 min on 4 vCPUs (Intel Xeon)."]}}